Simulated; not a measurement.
{"material": "amorphous In₇₀Sn₂₅Ge₅ oxide", "nominal_atomic_percent": {"Ge": 1.89, "In": 26.42, "O": 62.26, "Sn": 9.43}, "how_its_cells_were_made": "The learned potential PET-MAD-S 1.6 cooled 6 melts of about 98 atoms (starting temperature 3500 to 4100 K) at 77 to 270 K/ps, with its pressure corrected to DFT's, to 45% of their starting temperature, and then to 300 K in a few ps. VASP, in r²SCAN+rVV10 without spin, then relaxed each glass's atoms and volume at 0 K. Springs kept the hot anions from pairing. So fast a quench leaves more disorder than a real glass has, and the composition may really crystallise or unmix.", "cell": "Number 6 of 6. One cell's values scatter about the glass's.", "atoms_in_the_cell": {"Ge": 1, "In": 26, "O": 61, "Sn": 10}, "structure": {"method": "A learned potential's quench, last relaxed in r²SCAN+rVV10 by our DFT code.", "cubic_cell_side_angstrom": 10.841, "positions_angstrom": {"Ge": [[3.47, 3.01, 1.01]], "In": [[7.69, 0.19, 4.1], [6.4, 5.45, 1.16], [8.54, 0.82, 7.2], [3.24, 7.28, 10.65], [5.92, 2.5, 9.72], [2.91, 4.06, 8.64], [10.09, 10.51, 1.58], [2.89, 8.62, 6.82], [0.98, 4.71, 2.54], [10.4, 3.69, 7.1], [2.78, 3.96, 5.48], [1.55, 8.24, 2.56], [9.63, 6.87, 0.48], [2.11, 10.83, 0.24], [4.06, 6.48, 3.64], [9.9, 9.33, 9.1], [5.51, 2.99, 3.71], [1.56, 1.12, 7.54], [0.7, 6.48, 5.29], [8.28, 4.54, 9.21], [0.49, 6.22, 8.54], [8.64, 5.27, 3.74], [6.03, 7.12, 9.2], [2.41, 0.58, 3.97], [0.13, 2.96, 10.66], [5.69, 9.03, 5.63]], "O": [[0.81, 8.46, 4.46], [6.33, 4.22, 8.46], [1.83, 10.48, 5.9], [9.38, 0.0, 5.45], [1.85, 3.68, 0.96], [9.6, 6.76, 4.87], [9.42, 5.63, 7.62], [1.85, 2.78, 3.89], [7.72, 6.3, 10.29], [0.87, 9.35, 1.03], [9.22, 8.55, 7.14], [10.8, 10.61, 7.77], [5.5, 1.07, 8.33], [0.3, 0.93, 0.05], [6.1, 2.84, 5.86], [4.41, 10.1, 6.92], [4.97, 6.11, 10.61], [10.01, 3.2, 1.76], [10.43, 4.29, 4.21], [6.41, 6.8, 7.21], [8.66, 2.01, 3.74], [0.99, 7.82, 7.01], [3.92, 4.99, 7.11], [8.42, 0.02, 9.06], [6.34, 1.39, 2.59], [4.6, 3.92, 1.95], [6.75, 0.18, 6.01], [8.98, 9.04, 0.18], [0.03, 7.69, 9.83], [3.81, 8.2, 8.73], [2.22, 5.78, 9.58], [2.99, 6.96, 1.85], [8.44, 0.8, 0.9], [10.18, 4.84, 10.13], [3.83, 9.53, 0.22], [0.41, 0.55, 3.2], [0.2, 6.53, 2.02], [1.18, 4.97, 6.74], [2.16, 5.59, 4.12], [4.27, 1.36, 4.52], [6.32, 9.17, 9.24], [8.72, 9.59, 2.96], [3.2, 9.87, 2.84], [8.27, 6.61, 2.11], [5.82, 6.79, 2.7], [7.29, 3.47, 0.13], [5.91, 9.77, 3.63], [3.22, 2.35, 6.92], [7.31, 8.01, 4.92], [8.83, 2.74, 8.03], [3.94, 3.03, 10.15], [2.72, 0.18, 9.06], [5.68, 0.58, 10.82], [1.06, 2.95, 8.68], [0.17, 2.08, 6.02], [3.38, 1.3, 1.5], [7.57, 5.15, 5.57], [4.02, 7.79, 5.3], [6.37, 9.18, 1.22], [4.69, 4.71, 4.66], [7.19, 4.12, 2.74]], "Sn": [[8.05, 2.51, 1.81], [4.92, 10.53, 1.89], [7.38, 10.25, 10.66], [7.23, 8.24, 2.85], [10.64, 2.25, 4.04], [8.3, 6.93, 6.38], [10.77, 9.52, 5.98], [4.97, 1.27, 6.42], [5.84, 4.76, 6.53], [4.56, 10.17, 9.15]]}}, "density": {"method": "The volume that VASP's r²SCAN+rVV10 gave after the learned potential's quench.", "known_error": "It was 4% from the measured density (root mean square) in 45 oxide glasses and dense films.", "g_per_cm3": 6.8}, "thermal_conductivity": {"method": "Calculated by the harmonic theory of Allen and Feldman, in r²SCAN+rVV10 without spin, by our plane-wave PAW DFT code. That relaxed the cell's atoms again at its volume, to 0.003 eV/Å, and found its force constants by perturbation theory, at 500 eV and Γ. They were interpolated to 4×4×4 wavevectors, with the long-ranged forces of the Born charges. A mode's diffusivity sums its couplings to the others by the heat flux, and we gave that sum's delta function a Gaussian's standard deviation of 1 meV, which is four spacings of the lower half of the modes. The modes have Bose–Einstein statistics, and the structure is frozen at every temperature. Anharmonicity, the long free paths of sound waves, any electrons' heat and a film's interfaces are left out.", "known_error": "It usually reads low, and it failed its check on films. For about 55 bulk oxide glasses at room temperature, it gave a median 0.8 of the measured value, and 0.65 to 1.1 for eight in ten. About a quarter of those were measured as diffusivities, which we multiplied by our own heat capacities. For 19 oxide and nitride films the median was 0.8 too, but that range was 0.5 to 1.6, and it predicted the changes between one laboratory's films no better than assuming none. In–Zn and In–Ga–Zn oxides read 0.45 to 0.75, and no oxide of Hf or Zr could be checked. Other temperatures are nearly unchecked, and the cold values can be much lower still, as Si₃N₄'s was at 100 K.", "cautions": ["Some of these results are doubtful; see the notes after them."], "at_300_k_w_per_m_k": 0.781, "along_x_y_and_z_at_300_k_w_per_m_k": [0.815, 0.729, 0.801], "by_temperature_w_per_m_k": {"100 K": 0.436, "150 K": 0.575, "200 K": 0.67, "250 K": 0.736, "300 K": 0.781, "400 K": 0.836, "500 K": 0.865, "600 K": 0.883}, "notes_on_the_results": {"cautions": ["In this cell, the Bragg reflections are near or over our limit for a glass, so there may be some crystalline order."]}}, "dielectric_response": {"method": "Perturbation theory in r²SCAN+rVV10 by our DFT code, on a shifted 2×2×2 mesh, with the ions' part from the harmonic modes at Γ. One soft mode can dominate that part in a cell.", "known_error": "These weren't themselves checked against measurements. In 356 oxide cells both constants were a median 2% above those of a method in VASP, whose static constant erred by about 25% against measured oxides. That one was 1.6 to 1.8 times too high for five of nine films with much La or Zr, and only 0.4 to 0.6 of the four highest measured constants, those of Nb₂O₅, SrTa₂O₆, LaLuO₃ and a bismuth borate.", "electronic_dielectric_constant": 4.43, "static_dielectric_constant": 17.4, "mean_born_charges_e": {"Ge": 3.43, "In": 3.29, "O": -2.13, "Sn": 4.1}}, "notes_on_the_results": {"remarks": ["2 of the 6 melts showed Bragg peaks at first, and ended amorphous only when cooled again, faster."]}, "run_times": ["r²SCAN+rVV10 relaxation, perturbation theory with a field and Allen–Feldman sums in our DFT code (98 atoms): 647 s on 16 vCPUs (AMD EPYC)."]}